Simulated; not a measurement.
{"formula": "CaCuMg14O16", "space_group": "Pmmm", "property": "effective masses", "method": {"name": "r²SCAN without spin–orbit coupling or phonons, as the bare bands' conductivity masses, averaged over each edge's carriers at 300 K", "program": "The DFT code and BoltzTraP2 26.3.1"}, "notes": ["A carrier's mass is the harmonic mean over directions.", "The distance to the next band is the least at one k-point, among the states within 0.1 eV of the edge.", "The moments are held in their order, which a real crystal may have lost at 300 K. Another order, even of nearly the same energy, can halve or double a heavy mass.", "Values are capped at 50 mₑ. A heavier mass is only rough, and the interpolation's noise can make it far too light.", "The calculated cell is nearly 32 copies of a smaller one. That folds the bands, so the next band can be the same one, brought from another wavevector.", "The remaining notes are on the crystal's structure and ground state.", "r²SCAN can choose the wrong magnetic order, or give one to a crystal that really has none."], "caution": "Some of these results are doubtful; see the notes after them.", "structure": {"cell": {"a": 4.269, "b": 8.41, "c": 8.581}, "sites": [["Ca", "1a", 0, 0, 0], ["Cu", "1e", 0, 0.5, 0], ["Mg", "1c", 0, 0, 0.5], ["Mg", "1g", 0, 0.5, 0.5], ["Mg", "2o", 0.5, 0.2577, 0], ["Mg", "2p", 0.5, 0.251, 0.5], ["Mg", "2s", 0.5, 0, 0.2563], ["Mg", "2t", 0.5, 0.5, 0.2515], ["Mg", "4u", 0, 0.2552, 0.2553], ["O", "1b", 0.5, 0, 0], ["O", "1d", 0.5, 0, 0.5], ["O", "1f", 0.5, 0.5, 0], ["O", "1h", 0.5, 0.5, 0.5], ["O", "2m", 0, 0.2682, 0], ["O", "2n", 0, 0.2501, 0.5], ["O", "2q", 0, 0, 0.2625], ["O", "2r", 0, 0.5, 0.2631], ["O", "4v", 0.5, 0.2501, 0.249]], "relaxed_in": "r²SCAN", "starting_structure": "a calculated one from the Materials Project"}, "values": {"electron_mass_mₑ": 5.0, "electron_masses_by_direction_mₑ": {"along a": 1.9, "along b": 13, "along c": "over 50"}, "electron_density_of_states_mass_mₑ": 8.7, "effective_density_of_conduction_states_at_300_K_per_cm3": 6.5e+20, "distance_to_the_next_conduction_band_of_its_spin_eV": 3.07, "hole_mass_mₑ": 3.6, "hole_masses_by_direction_mₑ": {"along a": 1.5, "along c": 7.9, "along b": 21}, "hole_density_of_states_mass_mₑ": 3.9, "effective_density_of_valence_states_at_300_K_per_cm3": 1.9e+20, "distance_to_the_next_valence_band_of_its_spin_eV": 0.65}, "ground_state": {"method": "r²SCAN", "program": "dft", "energy_above_hull_meV_per_atom": 48, "magnetic_order": "antiferromagnetic"}, "notes_on_the_results": {"notes": ["Electrons: 1.95 mₑ along a, 12.8 along b and 290 along c, with a harmonic mean of 5.04. Their density-of-states mass, with all bands and valleys, is 8.72 mₑ. At the edge's own wavevector, the next band of its spin lies 4.41 eV higher. Among the states within 0.1 eV of the edge, that vertical distance falls to about 3.07 eV.", "The gap of these bands, 0.89 eV, is well under HSE06's, 3.41, but HSE06 can overstate the gaps of such compounds, so either may be the nearer.", "The remaining notes are on the crystal's structure and ground state.", "Learned potentials relaxed some other structures of this formula and put them higher, and DFT didn't calculate them, so one may still be lower.", "Without a U, the gap in r²SCAN of a compound with moments on an open d shell can be several times too narrow."], "on_the_method": {"known_error": "We have no test on magnets or on bands as narrow as its electrons' and holes', whose masses depend strongly on the functional, and whose real carriers often hop as small polarons."}}, "run_times": {"this_property": ["r²SCAN single point with band energies, 7 runs (64 atoms, 81 k-points, spin-polarised): from 71 s (bands at 24 k-points) to 5.3 min (bands at 258 k-points) on 16 vCPUs (AMD EPYC), summing to 24 min.", "BoltzTraP2, band interpolation and Boltzmann transport (64 atoms, 4 bands, 394 irreducible k-points): 3 s on 4 vCPUs (AMD EPYC).", "Together these used 6.3 vCPU-hours."]}}